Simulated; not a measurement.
{"step": "cyclo[C(CC)CHCHC(CH2)CHCH]* → cyclo[C(CC)CHCHC(CH)CHCH]* + H*", "face": "Ru(0001)", "about": "Part of a network of reactions for the thermal atomic layer deposition of Ru on itself. The slab was cut from the crystal at rev-vdW-DF2's lattice (a = 2.711, c = 4.276 Å), and is 6.4 Å thick, with its lowest 50% of atoms held. In rev-vdW-DF2's tests of this slab with Cl, CO and an adatom, a finer k-mesh than the energies' moved an energy of adsorption by up to 0.01 eV (0.5%), a wider cell (where the site was the same) by 0.01 eV (0.6%), and more held layers by 0.07 eV (3.3%), where the percentages are of those energies' mean size.", "method": "Plane-wave PAW DFT in our DFT code. rev-vdW-DF2 made the structures and vibrations, from starts that learned potentials proposed, and r²SCAN+rVV10, optB88-vdW and RPBE are single points on those structures. optB88-vdW is close kin to rev-vdW-DF2, so their agreement shows little, and RPBE has no dispersion, so it binds large fragments too weakly. A star marks what is adsorbed. Each fragment is alone in its cell on a clean face, where a film that grows is crowded and rough. Energies are electronic, with no zero-point energy unless they say so. The slab is Ru64, with its lowest 32 atoms held, in a cell of 1.02 nm² by 22.5 Å, with a dipole correction. Its k-mesh is 2×2 shifted for structures and 3×3 shifted for energies, which are extrapolated from a Gaussian smearing of 0.2 eV. Each energy had a search for lower electronic states. rev-vdW-DF2's also tested for a magnet, and the other methods have spin only where it found one. Wavenumbers are with the slab held still, so by the reduced mass the stretch of a bond to one of its atoms is too low, by up to about half where that atom is much the lighter. Reactants and products are each at their lowest found, and apart, from runs that aren't among those timed here. Atoms count as bonded within 1.22 times the sum of their covalent radii plus 0.1 Å, and hollows of different stacking aren't told apart.", "search": "The learned potential PET-MAD began 18 scans and 40 guesses with the bonds half made, and refined the lowest, which it also tried at 24 other places. Another learned potential climbed from 32 copies of the lowest tops. DFT tried 3 of the lowest paths, and a lower one may exist. Moves between sites and conformers are taken to be faster than the step. One calculator jumped between all these structures, which is the likely cause of any warning on its trajectory's energy.", "known_errors": ["Against 15 barriers of small molecules on Ru, Rh, Ir and NiAl, derived from measurements (three are those of functionals that match molecular beams, one of them RPBE), the mean absolute error was 0.41 eV (46% of the mean size) in rev-vdW-DF2, 0.50 (55%) in r²SCAN+rVV10, 0.35 (39%) in optB88-vdW and 0.16 (18%) in RPBE. On average rev-vdW-DF2 put the 7 from the gas 0.56 eV (77%) too low, the 5 splittings on the surface 0.29 eV (31%) too low and the 3 recombinations 0.28 eV (22%) too high. In rev-vdW-DF2, 29 differences between them of over 0.2 eV (0.87 on average) were 58% off, and 86% had the right sign. So rev-vdW-DF2 missed our pass mark (0.2 eV and 25%, with differences under 50% off and 85% right in sign). RPBE met it. Trends between faces are barely tested. No measured case had a halogen, a precursor or a large ligand, or was on Mo or a silicide.", "A random 162 steps were searched again on PET-MAD alone, about three times as hard and from another seed. In rev-vdW-DF2 its top was over 0.1 eV lower (about 14% of a typical barrier) in 24, and that much higher in 11. Only 10 of the lower ones were converged saddles that lead to the products, and those were at most 0.5 eV lower.", "As a test of the program alone, VASP made r²SCAN+rVV10 single points on the same structures for 1099 steps of smaller fragments without spin. Its barriers differed from our DFT code's by a mean 0.004 eV (0.6% of their mean size), and by at most 0.03."], "outcome": "The top is a saddle that was converged on DFT's forces, with a negative curvature along its mode. DFT relaxations from its two sides gave the structures before and after it. Those could stop at 0.05 eV/Å, so either may be a shelf and no true minimum.", "top_above_the_reactants_eV": {"rev-vdW-DF2": 0.6, "r²SCAN+rVV10": 0.59, "optB88-vdW": 0.7, "RPBE": 0.68, "range": "0.11 eV, 17% of their mean size (0.11 eV without RPBE)"}, "reaction_energy_eV": {"rev-vdW-DF2": 0.0, "r²SCAN+rVV10": -0.05, "optB88-vdW": 0.1, "RPBE": 0.07, "range": "0.15 eV, of values near zero (0.15 eV without RPBE)", "signs": "differ"}, "rates": {"about": "By transition-state theory, at kT/h over the highest in free energy of the top and the two sides, with no tunnelling, diffusion or count of equivalent paths. Where two fragments meet, a constant is per site, and is to be multiplied by both coverages. The adsorbate's atoms vibrate harmonically on a rigid slab, with imaginary modes and those under 50 cm⁻¹ raised to that, which understates the entropy of what is loosely bound.", "°C": [200, 300, 400], "forward": {"rev-vdW-DF2_zero_point_change_to_the_top_eV": -0.14, "rev-vdW-DF2_prefactor_over_the_top_at_300_°C_per_s": "3.2e+12", "log10_rate_constant_per_s": {"rev-vdW-DF2": [7.6, 8.5, 9.1], "r²SCAN+rVV10": [7.6, 8.5, 9.2], "optB88-vdW": [6.5, 7.6, 8.4], "RPBE": [6.8, 7.8, 8.6], "range": [1.1, 0.9, 0.8], "range_without_RPBE": [1.1, 0.9, 0.8]}}, "backward": {"rev-vdW-DF2_zero_point_change_to_the_top_eV": 0.0, "rev-vdW-DF2_prefactor_over_the_top_at_300_°C_per_s": "1.0e+13", "log10_rate_constant_per_s": {"rev-vdW-DF2": [6.6, 7.7, 8.6], "r²SCAN+rVV10": [6.1, 7.4, 8.2], "optB88-vdW": [6.6, 7.7, 8.6], "RPBE": [6.5, 7.7, 8.5], "range": [0.5, 0.3, 0.4], "range_without_RPBE": [0.5, 0.3, 0.4]}}}, "in_rev-vdW-DF2": {"apart": {"cyclo[C(CC)CHCHC(CH2)CHCH]*": "C to 3 Ru (×2); C to 1 Ru (×7)", "cyclo[C(CC)CHCHC(CH)CHCH]*": "C to 3 Ru (×3); C to 1 Ru (×6)", "H*": "H to 3 Ru"}, "along_the_path": {"before": {"eV_against_the_top_on_the_structures_mesh": -0.59, "parting_C9–H10_Å": 1.1, "bonded": "C to 3 Ru (×2); C to 1 Ru (×7)"}, "top": {"eV_against_the_top_on_the_structures_mesh": 0.0, "parting_C9–H10_Å": 1.64, "bonded": "C to 3 Ru (×3); C to 1 Ru (×6); H to 1 Ru"}, "after": {"eV_against_the_top_on_the_structures_mesh": -0.52, "parting_C9–H10_Å": 2.68, "bonded": "C to 3 Ru (×3); C to 1 Ru (×6); H to 3 Ru"}}, "at_the_top": {"bonds_to_the_slab_Å": {"C1–Ru(s)": [1.98, 2.12, 2.16], "C2–Ru(s)": [2.12, 2.35, 2.52], "C3–Ru(s)": [2.24], "C4–Ru(s)": [2.24], "C6–Ru(s)": [2.27], "C8–Ru(s)": [2.17], "C9–Ru(s)": [2.09, 2.19, 2.42], "H10–Ru(s)": [1.67], "C12–Ru(s)": [2.19], "C14–Ru(s)": [2.28]}, "own_bonds_Å": {"C1–C2": 1.37, "C2–C3": 1.45, "C3–C4": 1.44, "C4–C6": 1.46, "C6–C8": 1.44, "C8–C9": 1.47, "C8–C12": 1.46, "C3–C14": 1.48, "C12–C14": 1.42}, "bader_charge_e": -1.32, "bader_charges_e": {"C1": -0.45, "C2": -0.32, "C3": -0.03, "C4": -0.1, "C6": -0.1, "C8": -0.06, "C9": -0.33, "C12": -0.1, "C14": -0.1}, "work_function_eV": {"clean": 5.3, "with_it": 4.33}, "d_band_centre_of_the_bonded_atoms_when_clean_eV": -1.46, "largest_move_of_a_slab_atom_Å": 0.17, "wavenumbers_cm-1": "844i 147 159 212 307 318 322 347 380 413 433 463 483 495 526 537 544 590 615 695 744 759 768 807 823 834 940 998 1063 1071 1094 1181 1216 1261 1323 1357 1379 1428 1458 1792 2868 3060 3060 3069 3070", "structure_Å": "C1 0.00 0.00 1.37; C2 -1.23 0.51 1.69; C3 -1.93 1.71 2.09; C4 -3.37 1.74 2.22; H5 -3.89 0.84 2.57; C6 -4.07 3.02 2.26; H7 -5.09 3.05 2.66; C8 -3.31 4.24 2.13; C9 -3.96 5.47 1.67; H10 -2.90 6.73 1.73; H11 -4.77 5.91 2.28; C12 -1.86 4.21 2.24; H13 -1.36 5.10 2.64; C14 -1.17 2.97 2.20; H15 -0.15 2.90 2.57; Ru(s) -1.53 -0.85 0.10; Ru(s) 1.28 -0.78 0.08; Ru(s) -0.06 1.58 -0.04; Ru(s) -2.86 1.51 0.05; Ru(s) -4.18 3.89 0.17; Ru(s) -5.55 6.21 0.00; Ru(s) -2.85 6.31 0.11; Ru(s) -1.37 3.91 0.13"}}, "run_times": ["a search for a fragment's poses with the learned potential PET-MAD (79 atoms): 468 s on 16 vCPUs (AMD EPYC).", "a search for a step's saddles with the learned potential PET-MAD (79 atoms): 785 s on 16 vCPUs (AMD EPYC).", "rev-vdW-DF2 search for a saddle and its ends in our DFT code, with the learned potential PET-MAD choosing the steps, 2 runs (79 atoms): 419 to 523 s each on 16 vCPUs (AMD EPYC).", "rev-vdW-DF2 relaxation of a slab in our DFT code (64 atoms): 29 s on 16 vCPUs (AMD EPYC).", "rev-vdW-DF2 single point on a slab in our DFT code, with a search for lower electronic states, 3 runs (64 to 79 atoms): 16 to 329 s each on 16 vCPUs (AMD EPYC).", "r²SCAN+rVV10 single point on a slab in our DFT code, with a search for lower electronic states, 2 runs (64 to 79 atoms): 130 to 164 s each on 16 vCPUs (AMD EPYC).", "optB88-vdW single point on a slab in our DFT code, with a search for lower electronic states, 2 runs (64 to 79 atoms): 32 to 57 s each on 16 vCPUs (AMD EPYC).", "RPBE single point on a slab in our DFT code, with a search for lower electronic states, 2 runs (64 to 79 atoms): 24 to 48 s each on 16 vCPUs (AMD EPYC).", "searches for saddles and their ends with a learned potential, and not DFT (79 atoms): 17 s on one shared H100.", "rev-vdW-DF2 force constants of an adsorbate by finite differences in our DFT code, 3 runs (79 atoms): 452 to 588 s each on 16 vCPUs (AMD EPYC)."]}